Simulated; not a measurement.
{"formula": "Mg2AlB6", "space_group": "Pbam", "property": "orbital make-up of the electronic states", "method": {"name": "r²SCAN, with Löwdin's projections of the states", "program": "our DFT code", "known_error": "In our tests on 61 crystals, our DFT code and VASP agreed within 0.05 eV on a centre and 1 point on a share nine times in ten, but another choice of orbitals often changes a share by 10 to 60% of itself, and typically moves a centre by 0.1 eV, or by 0.3 for an early metal's d and 0.7 for a metal's p."}, "notes": ["Our DFT code projects the states on free atoms' orbitals, made orthogonal by Löwdin's method, and our own script averages over energy, so counts and shares are approximate.", "A shell's centre is the mean energy of the middle 80% of its filled states, over all its element's atoms, and its marks are the means around their 10% and 90% points. Its count includes its share of the bonds, so a formally empty shell has one too.", "Energies are from the Fermi level, and states are counted down to −17 eV. A shell may have gaps between its marks, so its centre is a mean and needn't be a level. Weight in a distant band can pull a mark far out, and the centre too.", "Densities of states are of both spins, and are converged to about 5%, except beside narrow peaks and in dips. Those at the Fermi level are averaged over about 0.1 eV, so beside a steep edge they take in its tail.", "The rest of the states lies in shells that aren't named, such as most elements' outer s, or in no orbital, as between the atoms. Most metals' empty p shells aren't projected on, so their neighbours' counts and shares take in part of that weight."], "values": {"filled_shells": {"Al 3p": {"electrons_per_atom": 1.7, "centre_eV": -6.86, "lower_mark_eV": -12.4, "upper_mark_eV": -2.0}, "B 2p": {"electrons_per_atom": 2.8, "centre_eV": -4.24, "lower_mark_eV": -9.3, "upper_mark_eV": -1.0}}, "states_at_the_fermi_level_per_eV_per_atom": 0.13, "mean_states_per_eV_per_atom_in_ranges_from_the_fermi_level": {"−1.5 to 0 eV": 0.23, "−0.3 to 0 eV": 0.17, "0 to 0.3 eV": 0.096, "0 to 1.5 eV": 0.095}, "shares_at_the_fermi_level_percent": {"B 2p": 84, "Al 3p": 5, "the rest": 10}, "states_at_the_fermi_level_per_eV_per_atom_of_its_element": {"Al 3p": 0.062, "B 2p": 0.16}}, "structure": {"cell": {"a": 8.918, "b": 11.181, "c": 3.368}, "sites": [["Mg", "4g", 0.0546, 0.1241, 0], ["Mg", "4g", 0.183, 0.4143, 0], ["Al", "4g", 0.1399, 0.6792, 0], ["B", "4h", 0.0218, 0.2874, 0.5], ["B", "4h", 0.0525, 0.5639, 0.5], ["B", "4h", 0.1005, 0.9723, 0.5], ["B", "4h", 0.13, 0.8192, 0.5], ["B", "4h", 0.2035, 0.2383, 0.5], ["B", "4h", 0.2454, 0.0779, 0.5]], "relaxed_in": "r²SCAN", "starting_structure": "a calculated one from the Open Quantum Materials Database"}, "ground_state": {"method": "r²SCAN", "program": "our DFT code", "energy_above_hull_meV_per_atom": 14, "magnetic_order": "none"}, "notes_on_the_results": {"notes": ["Within 1.5 eV of the Fermi level the density of states, per eV and atom and averaged over about 0.1 eV, is highest (0.30) at the lower end of that range. Within 1.5 eV of the Fermi level it is lowest (0.080) at +0.35 eV."]}, "run_times": {"this_property": ["Our DFT code, r²SCAN single point with density of states (36 atoms, 176 k-points, 960-point k-mesh for the density of states): 69 s on 16 vCPUs (AMD EPYC)."]}}